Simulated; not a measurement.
{"formula": "Ba3IrO6", "space_group": "C2/m", "property": "altermagnetism and spin splitting", "method": {"name": "r²SCAN", "program": "dft", "known_error": "Its classing of a given order agreed with a second analysis for all 137 antiferromagnets in our tests, so it is as sure as the calculated order and structure."}, "notes": ["These values belong to the calculated collinear order, which may well not be the real one, and another order would have others.", "The values leave out spin–orbit coupling.", "The remaining notes are on the crystal's structure and ground state.", "With spin–orbit coupling a gap in r²SCAN is usually too narrow, so it needn't be nearer the real one than the gap without.", "The magnetic orders were compared without spin–orbit coupling, which is strong on Ir, and can change which is lowest.", "r²SCAN can choose the wrong magnetic order, or give one to a crystal that really has none."], "caution": "The crystal's structure or ground state is in some doubt; see the notes after the results.", "values": {"is_altermagnet": false, "largest_spin_moment_within_a_sphere_μB": 1.19}, "structure": {"cell": {"a": 10.491, "b": 6.074, "c": 6.325, "beta": 123.43}, "sites": [["Ba", "2a", 0, 0, 0], ["Ba", "4i", 0.2413, 0, 0.727], ["Ir", "2d", 0, 0.5, 0.5], ["O", "4i", 0.2924, 0, 0.2045], ["O", "8j", 0.054, 0.2756, 0.3451]], "relaxed_in": "r²SCAN", "starting_structure": "a calculated one from the Open Quantum Materials Database"}, "ground_state": {"method": "r²SCAN", "program": "dft", "energy_above_hull_meV_per_atom": 0, "magnetic_order": "antiferromagnetic"}, "notes_on_the_results": {"notes": ["In the calculated order, spins are opposed in 2/3 of the Ir–Ir pairs at 6.07 Å and in 2/3 at 6.33 Å. The real crystal's pattern can be another.", "It isn't an altermagnet, since a translation takes one spin's atoms to the other's, which makes the two spins' bands the same at every k-point. None of the orders that were searched is one.", "The remaining notes are on the crystal's structure and ground state.", "Without a U, the gap in r²SCAN of a compound with moments on an open d shell can be several times too narrow."]}}